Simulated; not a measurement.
{"property": "core-level binding energies and their shifts (XPS)", "surface": "amorphous HfO₂ with 6.7 F per nm²", "species": "SiMe3Cl (chlorotrimethylsilane), adsorbed whole. Its Cl is bonded to 1 Hf of the surface.", "structure_from": "r²SCAN+rVV10 in our DFT code relaxed it, after a search with a learned potential. It's the lowest structure found in which the adsorbate stays whole, and its reactions, which may lead lower, weren't searched for. In that functional it lies at -0.97 eV from the clean slab and the free adsorbate.", "series": ["Core levels after adsorption of trimethylsilyl compounds, Me3SiX, on amorphous HfO₂ with 6.7 F per nm², changing the group X", "Core levels after adsorption of the methylchlorosilanes on amorphous HfO₂ with 6.7 F per nm², changing the number of Cl", "Core levels after adsorption of SiMe3Cl on amorphous HfO₂, changing how the surface is ended"], "slab": "The slab was cut from a glass that the learned potential PET-MAD-S 1.6 quenched from the melt, and that r²SCAN+rVV10 relaxed to zero stress. Its lower part is held, and carries three split water molecules. That potential placed the water, and annealed the slab, and r²SCAN+rVV10 then chose among several forms. The top's F atoms took the places of the hydroxyls from four split water molecules. Here its cell has 55 O, 28 Hf, 8 F, 15 H, Si, 3 C and Cl in all, on 1.19 nm², which makes 0.84 of the added species per nm². This is one patch of 1.2 nm² of one glass, whose sites differ from each other and from other patches'. The clean face is metastable, as a rearranged form of a slab of 97 atoms lies about 0.3 eV lower in r²SCAN+rVV10.", "definition": "A binding energy is the energy that takes one electron out of that atom's core shell, with the other electrons relaxed and the nuclei held, as in the main line of an X-ray photoelectron spectrum (XPS). It counts from the clean face's vacuum level, with the substrate's own lines held where they are on the clean face, as spectra are aligned in practice. A measured spectrum counts from the sample's Fermi level, and so lies several eV lower, so it's the distances between the lines here, the substrate's included, that compare with one. A shift is this line less the other, so that a positive one is a higher binding energy. Its initial-state part is the change in the depth of the shell's Kohn–Sham level without a hole, and its final-state part is the rest, which is negative where the hole is better screened. Satellites, multiplets and vibrations are left out.", "method": "Plane-wave PAW DFT in VASP 6.6.1, in r²SCAN, HSE06 and PBEsol, all on that one structure, with a cutoff of 450 eV, real-space projectors, Gaussian smearing of 0.05 eV, the Γ point, and the Coulomb kernel cut off across the vacuum. The PAW files are O, Hf_sv_GW, F, H, Si_GW, C and Cl_GW. Each energy is the difference of two self-consistent total energies, with and without the hole (ΔSCF). The hole is spherical and has no spin, and the rest of the core is frozen. The runs have no spin. The electron leaves the slab. Our own classical correction turns the thin slab, with a hole in every cell, into a thick solid with one hole. It treats the hole as a charge in a layered dielectric (after Komsa and Pasquarello, Phys. Rev. Lett. 110, 095505, 2013), whose permittivity is the slab's own answer to a field in r²SCAN. With a hole the bands' fillings are held, with few or no empty bands, so VASP's warnings of too few bands and of their order are expected. The energy is minimised until a step gains under 3 meV, or for at most 16 steps (twice, if those still gain over 30), in PBEsol from the ground state's orbitals, and then in each other functional from the last one's. That aims at the state which grows out of the ground state, though where the hole pulls an empty level down, electrons can drift into it. Charges are Bader's, from critic2, and count the hole's own. They're only a rough guide to a shift, since a hole makes its atom's basin swell, and the border between two atoms of one element moves easily. So a species' gain of Bader electrons overstates what the hole draws from the slab, most of all where its atom is bonded to the surface. A bond here is a distance within about 0.4 Å of the sum of two covalent radii.", "scale": "The calculation gives only differences, so each functional is made to match one measured line of each element, which no shift depends on: Si 2p3/2 at 107.1 eV in SiH4 gas (our estimate from the 107.3 eV that Ozaki et al., 2016 give for Si 2p, which we take for the doublet's centre); Cl 2p3/2 at 207.39 eV in HCl gas (as given by Beach, 1985); C 1s at 290.84 eV in CH4 gas (as given by Wang and Chong, 2025); Hf 4f7/2 at 14.2 eV from the Fermi level in hafnium (as given by the X-Ray Data Booklet), with HSE06 made to match r²SCAN on HfCl4 gas instead; O 1s at 539.9 eV in H2O gas (as given by Ozaki et al., 2016). ", "known_errors": "Our lab check was on OH, water and small molecules on oxides, half of them on TiO₂. r²SCAN missed 14 measured shifts between two lines of one element in one sample by 0.30 eV on average, or 11% of their mean size (HSE06 by 0.31 eV and PBEsol by 0.29 eV), and by 1.1 at most, and had the right sign in 14 of the 14 of 0.2 eV or more. It missed 4 distances between lines of unlike elements by 0.34 eV on average, or 0.16% (HSE06 by 0.26 eV and PBEsol by 0.53 eV), and by 0.5 at most. That met our own marks. It had no case like this one, with such a species on this sort of substrate, so these values' errors may be larger. A transition metal's own line in a compound is less sure: r²SCAN missed 6 measured shifts of Ti, Cr, Fe and Co between gases by 0.45 eV on average, or 18% (HSE06 by 0.30 eV). The scale of Hf is set in a metallic crystal, and carries over to other materials less well. On such scales r²SCAN's binding energies of gases were off from measurements by -0.1 to +0.1 eV for Sn, -1.2 to -0.3 eV for Ti, -1.1 to -0.3 eV for Cr, +0.3 to +0.4 eV for Fe and +0.2 to +0.9 eV for Co (at most 0.3%), and no other element was tested. A distance between such a line and another element's has that error too, and shifts between like compounds should be surer. On the molecules by which we chose the PAW files, r²SCAN's shifts differed on average from those of all-electron PySCF, whose whole core relaxes, by 0.18 eV for Si (7%; 6 molecules; 0.11 eV in the final-state part alone), 0.09 eV for Cl (3%; 7 molecules; 0.03 eV in the final-state part alone), 0.05 eV for C (1%; 10 molecules; 0.03 eV in the final-state part alone), 0.04 eV for Hf (2%; 3 molecules; 0.25 eV in the final-state part alone) and 0.03 eV for O (2%; 8 molecules; 0.05 eV in the final-state part alone). In tests on a few insulators and semiconductors, a line moved by 0.03 eV on average and 0.16 at most with the holes twice as far apart, at the same coverage (21 holes, in PBEsol); by 0.03 eV on average and 0.10 at most with a thicker slab (9 holes, in PBEsol); by 0.01 eV on average and 0.08 at most with a finer k-mesh (15 holes, in PBEsol); by 0.03 eV on average and 0.13 at most with a cutoff of 600 eV and exact projectors (9 holes, in r²SCAN). Between our thin slabs of one compound, the distance of the substrate's own lines from each other varies by up to about 0.4 eV (0.7 in SrTiO₃). No shift of a surface species from a free molecule was checked against measurements, and such a one also has the error of the face's vacuum level. The lines are for this coverage, and include the field of the species in the other cells. In three PBEsol tests outside metals, a quarter of the coverage moved a line by 0.14 to 0.37 eV, or 14 to 27% of the species' change to the vacuum level. A line also depends on its structure: bonds 0.02 Å shorter moved one molecule's Hf 4f by 0.22 eV.", "substrate": {"about": "Its own lines are of a hole on one atom near the clean slab's middle, which is only 7 Å under its outermost atoms, moved by their initial-state shifts to the mean of that element's atoms there.", "binding_energy_eV": {"Hf 4f7/2": {"r²SCAN": 21.88, "HSE06": 21.89, "PBEsol": 21.55}, "O 1s": {"r²SCAN": 535.63, "HSE06": 535.63, "PBEsol": 535.78}}, "standard_deviation_of_those_atoms'_levels_in_r²SCAN_eV": {"Hf": 0.26, "O": 0.31}, "electronic_permittivity_in_the_slab's_middle_in_r²SCAN": 4.3, "change_of_the_vacuum_level_from_the_clean_face's_in_r²SCAN_eV": -0.84}, "lines": [{"line": "Si 2p3/2", "atom": "Si1", "which_is": "Si in SiMe3Cl, bonded to 3 C and Cl", "atoms_like_it_with_itself": 1, "bond_lengths_ang": {"C": [1.84, 1.85, 1.86], "Cl": [2.14]}, "height_over_the_clean_face's_outermost_heavy_atom_ang": 0.2, "binding_energy_eV": {"r²SCAN": 107.23, "HSE06": 107.29, "PBEsol": 107.12}, "shifts": [{"from": "free SiMe3Cl's Si bonded to 3 C and Cl", "eV": {"r²SCAN": 0.31, "HSE06": 0.34, "PBEsol": 0.23}, "initial-state_part_in_r²SCAN_eV": 1.27, "final-state_part_in_r²SCAN_eV": -0.96}], "in_r²SCAN": {"bader_charge_without_and_with_the_hole_e": [2.79, 1.86], "species'_gain_of_bader_electrons_with_the_hole": 0.08, "correction_for_the_hole's_images_already_included_eV": 2.99}}, {"line": "Cl 2p3/2", "atom": "Cl2", "which_is": "Cl in SiMe3Cl, bonded to Si, and to Hf of the surface", "atoms_like_it_with_itself": 1, "bond_lengths_ang": {"Si": [2.14], "surface Hf": [2.87]}, "height_over_the_clean_face's_outermost_heavy_atom_ang": -1.1, "binding_energy_eV": {"r²SCAN": 205.78, "HSE06": 205.78, "PBEsol": 205.68}, "shifts": [{"from": "free SiMe3Cl's Cl bonded to Si", "eV": {"r²SCAN": 0.46, "HSE06": 0.48, "PBEsol": 0.35}, "initial-state_part_in_r²SCAN_eV": 1.77, "final-state_part_in_r²SCAN_eV": -1.31}], "in_r²SCAN": {"bader_charge_without_and_with_the_hole_e": [-0.77, -0.01], "species'_gain_of_bader_electrons_with_the_hole": 0.1, "correction_for_the_hole's_images_already_included_eV": 2.83}}, {"line": "C 1s", "atom": "C3", "which_is": "C in SiMe3Cl, bonded to 3 H and Si", "atoms_like_it_with_itself": 3, "bond_lengths_ang": {"H": [1.09, 1.09, 1.09], "Si": [1.85]}, "height_over_the_clean_face's_outermost_heavy_atom_ang": 1.9, "binding_energy_eV": {"r²SCAN": 290.46, "HSE06": 290.51, "PBEsol": 290.44}, "shifts": [{"from": "free SiMe3Cl's C bonded to 3 H and Si", "eV": {"r²SCAN": 0.31, "HSE06": 0.34, "PBEsol": 0.24}, "initial-state_part_in_r²SCAN_eV": 1.1, "final-state_part_in_r²SCAN_eV": -0.79}], "in_r²SCAN": {"bader_charge_without_and_with_the_hole_e": [-0.7, -1.4], "species'_gain_of_bader_electrons_with_the_hole": 0.06, "range_of_the_like_atoms'_initial-state_shifts_from_this_one_eV": [-0.33, 0.13], "correction_for_the_hole's_images_already_included_eV": 3.23}}, {"line": "Hf 4f7/2", "atom": "Hf4", "which_is": "surface Hf bonded to 5 O and F, and to Cl of the species", "atoms_like_it_with_itself": 1, "bond_lengths_ang": {"O": [1.96, 2.03, 2.11, 2.15, 2.53], "F": [2.1], "species Cl": [2.87]}, "height_over_the_clean_face's_outermost_heavy_atom_ang": -3.4, "binding_energy_eV": {"r²SCAN": 22.58, "HSE06": 22.6, "PBEsol": 22.19}, "shifts": [{"from": "the substrate's own line", "eV": {"r²SCAN": 0.69, "HSE06": 0.71, "PBEsol": 0.64}, "initial-state_part_in_r²SCAN_eV": 0.64, "final-state_part_in_r²SCAN_eV": 0.05}], "in_r²SCAN": {"bader_charge_without_and_with_the_hole_e": [2.63, 2.77], "correction_for_the_hole's_images_already_included_eV": 2.44}}], "agreement_of_the_functionals": {"shifts_whose_sign_they_agree_on": 4, "shifts_whose_sign_they_disagree_on": 0, "their_mean_span": "0.10 eV, or 23% of the shifts' mean size"}, "clean_face's_top_atoms'_binding_energies_in_r²SCAN_eV": ["Hf bonded to 5 O and F, 3.2 Å deep: 22.53", "Hf bonded to 6 O and F, 3.5 Å deep: 22.35", "Hf bonded to 5 F and O, 1.8 Å deep: 23.44", "Hf bonded to 3 O and 4 F, 2.7 Å deep: 22.87", "Hf bonded to 4 O and 2 F, 3.4 Å deep: 22.77"], "structure": {"about": "In Å, with z along the outward normal. The atoms with lines are numbered, and the rest of the species and the slab's nearest atoms follow.", "cell_ang": [[11.045, 0.0, 0.0], [-0.301, 10.819, 0.0], [0.0, 0.0, 26.0]], "atoms": ["Si1 0.00 0.00 0.00", "Cl2 -0.91 1.42 -1.33", "C3 -0.33 0.69 1.69", "Hf4 -1.85 -0.11 -3.57", "H 0.10 0.03 2.45", "H 0.11 1.68 1.81", "H -1.41 0.77 1.88", "C 1.79 -0.06 -0.43", "H 2.31 -0.78 0.21", "H 1.94 -0.38 -1.46", "H 2.28 0.91 -0.31", "C -0.90 -1.60 -0.28", "H -1.98 -1.49 -0.15", "H -0.71 -2.01 -1.28", "H -0.55 -2.35 0.44", "O -2.64 -0.77 -5.24", "O -0.85 1.37 -4.54", "F -3.39 -0.28 -2.16", "O 0.17 -0.72 -3.49", "O -3.23 1.54 -3.81", "O -1.47 -2.59 -3.88", "O 2.93 0.76 -3.78", "O 2.65 -2.62 -2.94", "F -6.78 2.21 -1.94", "F -6.30 -0.41 -2.17", "O 0.15 -4.42 -3.18", "Hf 0.77 -2.63 -4.05", "Hf 1.09 0.65 -4.83", "Hf -2.25 2.78 -5.21", "Hf -7.12 -1.12 -4.07", "O -5.23 -0.26 -4.28", "Hf -1.96 -2.51 -6.05", "Hf -5.01 1.19 -2.89", "O -2.80 1.40 -6.61"]}, "run_times": ["the ground state of a slab in VASP, in PBEsol and then r²SCAN and then HSE06, with its answer to a field (111 atoms): 2,841 s on 16 vCPUs (AMD EPYC).", "a core hole of a slab in VASP, in PBEsol and then r²SCAN and then HSE06, 4 runs (111 atoms): 1,087 to 2,091 s each on 16 vCPUs (AMD EPYC)."]}